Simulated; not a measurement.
{"formula": "CrAuAl2", "space_group": "P4/mmm", "property": "relaxed structure and formation energy", "method": {"name": "r²SCAN", "program": "our DFT code", "known_error": "On magnetic metals in our tests, it missed measured formation enthalpies by 0.08 eV per atom and volumes by 2% on average. Its competing phases and elements may have used any of our builds. Put on one zero, their energies agreed within 0.13 meV per atom in nine of ten, but about one magnetic run in fifty ended in another state."}, "notes": ["A learned potential took the relaxation's first steps, and DFT finished it. No distortion of lower symmetry was looked for, except any that an order of spins or orbitals brings, so the crystal may be unstable against one.", "The values with spin–orbit coupling rest on a further run, with no atom moved and the spins started along c. All the others leave it out. In our tests on six compounds, our DFT code and VASP differed by 0.01 eV per atom on average in the coupling's effect on the formation energy.", "The hull is built from a list of measured and predicted phases of these elements, in the same method. Most of those were relaxed by a learned potential and then loosely by DFT, which in a few left the potential's cell as it was.", "In our tests the cohesive energies of 22 transition metals missed by 0.4 eV per atom on average, and a compound carries its elements' errors in proportion.", "The states at the Fermi level are averaged over about 0.1 eV.", "The formation energy is relative to antiferromagnetic bcc Cr, fcc Au and fcc Al.", "Our list of phases has no other structure of this formula, so none was compared.", "r²SCAN puts the magnetic metals Cr, Fe and Co too low in energy beside many of their compounds, so one that has been made can seem unstable, most of all where that element is among its competing phases. In our tests, the formation energies of CoSb, Co₂P, Zr₂Co, HfCo₂, FeGe, FeSi and Cr₃Si lay about 0.1 to 0.2 eV per atom above measured ones, but those of Pt's alloys with Cr or Fe (CrPt₃, FePt, FePt₃ and Fe₃Pt) lay about as far below.", "r²SCAN can give a metal moments that are too large, or that the real one lacks, and can choose the wrong order."], "structure": {"cell": {"a": 3.984, "c": 3.79}, "sites": [["Cr", "1a", 0, 0, 0], ["Au", "1c", 0.5, 0.5, 0], ["Al", "2e", 0, 0.5, 0.5]], "relaxed_in": "r²SCAN", "before_relaxation": {"source": "a calculated one from the Alexandria database", "space_group": "P4/mmm", "cell": {"a": 4.013, "c": 3.728}, "sites": [["Cr", "1a", 0, 0, 0], ["Au", "1c", 0.5, 0.5, 0], ["Al", "2e", 0, 0.5, 0.5]]}}, "values": {"formation_energy_eV_per_atom": -0.286, "energy_above_hull_meV_per_atom": 76, "cohesive_energy_eV_per_atom": 3.81, "band_gap_eV": 0.0, "states_at_fermi_level_per_eV_per_atom": 0.33, "unenhanced_sommerfeld_coefficient_mJ_per_K2_per_mol_of_atoms": 0.77, "density_g_per_cm3": 8.36, "volume_Å3_per_atom": 15.04, "magnetic_order": "antiferromagnetic", "kind_of_order_is_decided_in_this_method": true, "net_moment_μB_per_formula_unit": 0.0, "formation_energy_with_spin_orbit_eV_per_atom": -0.309, "band_gap_with_spin_orbit_eV": 0.0, "states_at_fermi_level_with_spin_orbit_per_eV_per_atom": 0.33, "dimensions_of_bonding": 3, "is_polar": false, "nearest_neighbours_Å": {"Au–Al": 2.75, "Cr–Al": 2.75}, "neighbours": {"Cr": "8 Al at 2.75 Å and 4 Au at 2.82 Å [cuboctahedron]", "Au": "8 Al at 2.75 Å and 4 Cr at 2.82 Å [cuboctahedron]", "Al": "4 Cr at 2.75 Å, 4 Au at 2.75 Å and 4 Al at 2.82 Å [cuboctahedron]"}, "shortest_distances_of_other_pairs_Å": {"Cr–Cr": 3.79, "Au–Au": 3.79}, "lowest_mixture_of_other_formulas": [{"formula": "AuAl2", "space_group": "Fm-3m", "share_of_atoms": 0.75, "formation_energy_eV_per_atom": -0.483, "structure_is_from": "the Materials Project"}, {"formula": "Cr", "share_of_atoms": 0.25}], "energy_above_that_mixture_meV_per_atom": 76}, "run_times": {"relaxation_and_ground_state": ["The learned potential PET-OMat, first guess at the structure, which DFT may not use (4 atoms): 10 s on 4 vCPUs (AMD EPYC).", "Our DFT code, r²SCAN single point, 10 runs: from 7 s (4 atoms, 686 k-points, light settings) to 18 s (8 atoms, 384 k-points, spin-polarised, light settings) on 4 vCPUs (Intel Xeon), summing to 2.0 min.", "Our DFT code, r²SCAN single point, 4 runs (spin-polarised): from 7 s (16 atoms, 192 k-points, light settings) to 48 s (16 atoms, 864 k-points) on 16 vCPUs, summing to 87 s.", "Our DFT code, r²SCAN relaxation (4 atoms, 640 k-points, spin-polarised, 6 steps): 21 s on 4 vCPUs (Intel Xeon).", "Our DFT code, r²SCAN relaxation, 7 runs (spin-polarised): from 9 s (8 atoms, 300 k-points, 2 steps) to 80 s (16 atoms, 864 k-points, 4 steps) on 16 vCPUs, summing to 3.5 min.", "Our DFT code, r²SCAN relaxation (16 atoms, 160 k-points, spin-polarised, 4 steps): 2.7 min on 16 vCPUs (Intel Xeon).", "Our DFT code, r²SCAN relaxation (16 atoms, 392 k-points, spin-polarised, 4 steps): 2.2 min on 32 vCPUs (Intel Xeon).", "Our DFT code, r²SCAN single point, 2 runs (16 atoms, 392 k-points, spin-polarised): 51 s to 1.9 min each on 16 vCPUs.", "Our DFT code, r²SCAN single point with band energies (16 atoms, 864 k-points, bands at 198 k-points, spin-polarised): 63 s on 16 vCPUs (Intel Xeon).", "Our DFT code, r²SCAN single point with density of states (16 atoms, 96 k-points, 768-point k-mesh for the density of states, spin-polarised): 43 s on 16 vCPUs (Intel Xeon).", "Our DFT code, r²SCAN+SOC single point with density of states (16 atoms, 96 k-points, 768-point k-mesh for the density of states): 43 s on 16 vCPUs (AMD EPYC).", "Together these used 4.8 vCPU-hours."]}}